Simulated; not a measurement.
{"formula": "HfPdAu", "space_group": "P4/nmm", "property": "optical response and colour of a metal", "method": {"name": "r²SCAN", "program": "dft", "known_error": "In our tests on 21 metals, its reflectance near 633 nm missed the measured one by 4 percentage points in the median, but by 19 to 28 in copper, TiN and AuAl₂, and in an earlier test by 38 in VN."}, "notes": ["The spectrum is that of independent particles, without local fields or spin–orbit coupling. The free electrons' damping isn't calculated, but taken as 0.1 eV. The transitions between bands are smeared by 0.1 eV, and their lifetimes, which would smooth peaks and dips, are left out.", "A reflectance is a flat surface's at normal incidence, and the colour is that of its mirror reflection in daylight. They and ε are means over polarisations. The film is free-standing and has that mean ε, and the sunlight is AM1.5G. The sphere is far smaller than the wavelength, and a value for a range is a mean over photon energy.", "r²SCAN puts the filled d bands of Au too high, so any transitions from them begin too low, in a true metal by some tenths of an eV.", "The lowest plasmon is taken as the first energy at which ε₁ rises through zero with an ε₂ under 2, or under 5 if that zero is sharp. The strongest peak of energy loss can lie far higher. Over 8 eV ε₁ often grazes zero, so the plasmon can be many eV wide, and another zero could have counted. Its energy hasn't been tested against measurement."], "values": {"unscreened_plasma_energy_of_free_electrons_eV": 4.19, "least_unscreened_plasma_energy_over_polarisations_eV": 3.69, "polarisation_of_plasmon_and_onset": "across c", "lowest_plasmon_eV": 11.39, "interband_onset_eV": null, "reflectance_percent": {"450 nm": 44, "550 nm": 43, "633 nm": 40, "650 nm": 40}, "permittivity_at_633_nm": {"ε1": 12, "ε2": 11}, "interband_ε2": {"0.5 eV": 22, "0.75 eV": 13, "1 eV": 9.4, "1.25 eV": 9.8, "1.5 eV": 8.5, "2 eV": 11, "3 eV": 17, "5 eV": 14}, "colour_CIELAB": {"L*": 71, "a*": -1, "b*": -3, "C*": 3}, "sunlight_absorbed_by_an_opaque_piece_percent": 55, "daylight_through_a_10_nm_film_percent": 30, "width_of_hyperbolic_range_eV": 0.0, "absorption_of_a_small_sphere_in_water_um2_per_um3": {"400 to 700 nm": 8.8, "700 to 1350 nm": 7.4}, "mean_interband_ε2_from_800_to_2500_nm": 12}, "structure": {"origin_choice": 2, "cell": {"a": 3.491, "c": 8.649}, "sites": [["Hf", "2c", 0.25, 0.25, 0.2388], ["Pd", "2c", 0.25, 0.25, 0.9135], ["Au", "2c", 0.25, 0.25, 0.588]], "relaxed_in": "r²SCAN", "starting_structure": "a calculated one from the Open Quantum Materials Database"}, "ground_state": {"method": "r²SCAN", "program": "dft", "energy_above_hull_meV_per_atom": 19, "magnetic_order": "none"}, "notes_on_the_results": {"notes": ["The free electrons' plasma energy is 4.19 eV (4.4 across c and 3.7 along c). The plasmon is given for light polarised across c, where the crystal conducts best. That polarisation's ε₁ first rises through zero at 1.17 eV, but with an ε₂ of 11 that is too damped to count as a plasmon. The lowest zero that is sharp, or has little loss, is the plasmon at 11.39 eV.", "Up to 8 eV, the mean ε₂ of the transitions between bands has local peaks of 26 at 0.6 eV, 17 at 2.9 eV and 17 at 4.7 eV. For light polarised across c, the ε₂ of the transitions between bands is already over 1 at 0.3 eV, the lowest energy that is looked at, so no onset is given. A clear window, in which it stays under 1 just above the plasmon, is looked for only where the plasmon lies under 5 eV.", "Between 0.5 and 5 eV, a small sphere of it in water absorbs with its most prominent peak at 1.25 eV, where its cross-section for each volume is 8.9 μm² per μm³ and ε is 1.5 + 10i for the polarisation that absorbs most. By 5 eV that cross-section has risen further, to 37. The sphere's plasmon needs ε₁ near −3.5 and a small ε₂.", "From 0.86 eV to 1.17 eV, ε₁ is negative for one polarisation and positive for another, and that is the widest of several such stretches. But to count as hyperbolic it has to be larger in size than ε₂ in both, and no such range is 0.05 eV wide. Within that stretch it comes nearest at 0.96 eV, where ε is −5.1 + 11i across c and 5.1 + 10i along c.", "The remaining notes are on the crystal's structure and ground state.", "The crystal lies 19 meV per atom above another structure of this formula, one from OQMD in space group I4mm."]}, "run_times": {"this_property": ["r²SCAN single point with independent-particle optics (6 atoms, 588 k-points, 52 empty bands): 26 min on 4 vCPUs (AMD EPYC)."]}}